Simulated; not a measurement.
{"step": "CH3CH(CH3)C(CH3)CH3* → CH3C(CH3)C(CH3)CH3* + H*", "face": "CsCl-type RuSi(110)", "about": "Part of a network of reactions for the thermal atomic layer deposition of RuSi on itself. The slab was cut from the crystal at rev-vdW-DF2's lattice (a = 2.931 Å), and is 6.3 Å thick, with its lowest 50% of atoms held and Ru and Si outermost. In rev-vdW-DF2 it had the lowest surface energy of 8 endings of 5 low-index faces that aren't polar, each in its smallest cell, at chemical potentials midway between those of the film's equilibria with its two neighbouring solids. In rev-vdW-DF2's tests of this slab with Cl, CO and an adatom, a finer k-mesh than the energies' moved an energy of adsorption by up to 0.03 eV (1.5%), a wider cell (where the site was the same) by 0.02 eV (1.1%), and more held layers by 0.04 eV (2.2%), where the percentages are of those energies' mean size. The film is taken to be this form of the crystal, though it may grow in another, or be amorphous.", "method": "Plane-wave PAW DFT in our DFT code. rev-vdW-DF2 made the structures and vibrations, from starts that learned potentials proposed, and r²SCAN+rVV10, optB88-vdW and RPBE are single points on those structures. optB88-vdW is close kin to rev-vdW-DF2, so their agreement shows little, and RPBE has no dispersion, so it binds large fragments too weakly. A star marks what is adsorbed. Each fragment is alone in its cell on a clean face, where a film that grows is crowded and rough. Energies are electronic, with no zero-point energy unless they say so. The slab is Ru32Si32, with its lowest 32 atoms held, in a cell of 0.97 nm² by 25 Å, with a dipole correction. Its k-mesh is 2×2 shifted for structures and 3×3 for energies, which are extrapolated from a Gaussian smearing of 0.2 eV. Each energy had a search for lower electronic states. rev-vdW-DF2's also tested for a magnet, and the other methods have spin only where it found one. Wavenumbers are with the slab held still, so by the reduced mass the stretch of a bond to one of its atoms is too low, by up to about half where that atom is much the lighter. Reactants and products are each at their lowest found, and apart, from runs that aren't among those timed here. Atoms count as bonded within 1.22 times the sum of their covalent radii plus 0.1 Å, and hollows of different stacking aren't told apart.", "search": "The learned potential PET-MAD began 18 scans and 40 guesses with the bonds half made, and refined the lowest, which it also tried at 24 other places. Another learned potential climbed from 32 copies of the lowest tops. DFT tried 4 of the lowest paths, and a lower one may exist. Moves between sites and conformers are taken to be faster than the step. One calculator jumped between all these structures, which is the likely cause of any warning on its trajectory's energy.", "known_errors": ["Against 15 barriers of small molecules on Ru, Rh, Ir and NiAl, derived from measurements (three are those of functionals that match molecular beams, one of them RPBE), the mean absolute error was 0.41 eV (46% of the mean size) in rev-vdW-DF2, 0.50 (55%) in r²SCAN+rVV10, 0.35 (39%) in optB88-vdW and 0.16 (18%) in RPBE. On average rev-vdW-DF2 put the 7 from the gas 0.56 eV (77%) too low, the 5 splittings on the surface 0.29 eV (31%) too low and the 3 recombinations 0.28 eV (22%) too high. In rev-vdW-DF2, 29 differences between them of over 0.2 eV (0.87 on average) were 58% off, and 86% had the right sign. So rev-vdW-DF2 missed our pass mark (0.2 eV and 25%, with differences under 50% off and 85% right in sign). RPBE met it. Trends between faces are barely tested. No measured case had a halogen, a precursor or a large ligand, or was on Mo or a silicide.", "A random 162 steps were searched again on PET-MAD alone, about three times as hard and from another seed. In rev-vdW-DF2 its top was over 0.1 eV lower (about 14% of a typical barrier) in 24, and that much higher in 11. Only 10 of the lower ones were converged saddles that lead to the products, and those were at most 0.5 eV lower.", "As a test of the program alone, VASP made r²SCAN+rVV10 single points on the same structures for 1099 steps of smaller fragments without spin. Its barriers differed from our DFT code's by a mean 0.004 eV (0.6% of their mean size), and by at most 0.03."], "outcome": "The top is a saddle that was converged on DFT's forces, with a negative curvature along its mode. DFT relaxations from its two sides gave the structures before and after it. Those could stop at 0.05 eV/Å, so either may be a shelf and no true minimum.", "top_above_the_reactants_eV": {"rev-vdW-DF2": 0.32, "r²SCAN+rVV10": 0.38, "optB88-vdW": 0.44, "RPBE": 0.17, "range": "0.27 eV, 82% of their mean size (0.12 eV without RPBE)"}, "reaction_energy_eV": {"rev-vdW-DF2": 0.0, "r²SCAN+rVV10": -0.01, "optB88-vdW": 0.17, "RPBE": 0.23, "range": "0.24 eV, 234% of their mean size (0.18 eV without RPBE)", "signs": "too near zero to tell"}, "rates": {"about": "By transition-state theory, at kT/h over the highest in free energy of the top and the two sides, with no tunnelling, diffusion or count of equivalent paths. Where two fragments meet, a constant is per site, and is to be multiplied by both coverages. The adsorbate's atoms vibrate harmonically on a rigid slab, with imaginary modes and those under 50 cm⁻¹ raised to that, which understates the entropy of what is loosely bound.", "°C": [200, 300, 400], "forward": {"rev-vdW-DF2_zero_point_change_to_the_top_eV": -0.19, "rev-vdW-DF2_prefactor_over_the_top_at_300_°C_per_s": "9.1e+13", "log10_rate_constant_per_s": {"rev-vdW-DF2": [12.5, 12.8, 13.1], "r²SCAN+rVV10": [11.8, 12.3, 12.6], "optB88-vdW": [11.2, 11.8, 12.2], "RPBE": [11.8, 12.1, 12.4], "range": [1.3, 1.0, 0.9], "range_without_RPBE": [1.3, 1.0, 0.9]}}, "backward": {"rev-vdW-DF2_zero_point_change_to_the_top_eV": -0.09, "rev-vdW-DF2_prefactor_over_the_top_at_300_°C_per_s": "6.1e+13", "log10_rate_constant_per_s": {"rev-vdW-DF2": [11.3, 11.8, 12.2], "r²SCAN+rVV10": [10.5, 11.1, 11.6], "optB88-vdW": [11.8, 12.2, 12.5], "RPBE": [13.0, 13.1, 13.1], "range": [2.5, 2.0, 1.5], "range_without_RPBE": [1.3, 1.1, 0.9]}}}, "in_rev-vdW-DF2": {"apart": {"CH3CH(CH3)C(CH3)CH3*": "C to 1 Si", "CH3C(CH3)C(CH3)CH3*": "C to 1 Ru (×2)", "H*": "H to 1 Ru"}, "along_the_path": {"before": {"eV_against_the_top_on_the_structures_mesh": -0.06, "parting_C10–H11_Å": 1.24, "bonded": "H to 1 Ru"}, "top": {"eV_against_the_top_on_the_structures_mesh": 0.0, "parting_C10–H11_Å": 1.53, "bonded": "H to 1 Ru"}, "after": {"eV_against_the_top_on_the_structures_mesh": -0.14, "parting_C10–H11_Å": 2.31, "bonded": "H to 1 Ru"}}, "at_the_top": {"bonds_to_the_slab_Å": {"H11–Ru(s)": [1.8]}, "own_bonds_Å": {"C1–C5": 1.49, "C5–C6": 1.47, "C6–H7": 1.16, "C5–C10": 1.4, "C10–C12": 1.51, "C10–C16": 1.52}, "bader_charge_e": 0.12, "bader_charges_e": {"C1": 0.0, "C5": 0.01, "C6": -0.01, "C10": -0.02, "C12": 0.03, "C16": 0.02}, "work_function_eV": {"clean": 5.14, "with_it": 4.13}, "d_band_centre_of_the_bonded_atoms_when_clean_eV": -1.33, "largest_move_of_a_slab_atom_Å": 0.06, "wavenumbers_cm-1": "460i 41 48 50 118 135 147 160 166 199 207 259 318 383 402 438 474 652 752 799 811 857 910 933 967 977 997 1011 1114 1159 1166 1260 1275 1317 1338 1350 1364 1393 1414 1420 1427 1433 1441 1461 1520 2285 2796 2924 2931 2973 2982 2986 2992 3023 3025 3029 3059", "structure_Å": "C1 0.00 0.00 3.56; H2 -0.89 -0.60 3.80; H3 0.09 0.80 4.31; H4 -0.20 0.50 2.59; C5 1.23 -0.84 3.45; C6 1.02 -2.27 3.20; H7 0.79 -2.38 2.07; H8 1.88 -2.92 3.38; H9 0.13 -2.67 3.70; C10 2.47 -0.23 3.23; H11 2.33 -0.18 1.71; C12 3.76 -1.02 3.36; H13 4.58 -0.49 2.85; H14 3.70 -2.02 2.92; H15 4.03 -1.11 4.42; C16 2.65 1.25 3.52; H17 2.82 1.40 4.60; H18 1.79 1.86 3.21; H19 3.54 1.64 2.99; Ru(s) 2.27 -0.07 -0.09"}}, "notes": ["In RPBE the top lies below the reactants or the products, so the barrier is only the rise to the higher of those."], "run_times": ["a search for a fragment's poses with the learned potential PET-MAD (83 atoms): 340 s on 16 vCPUs (Intel Xeon).", "a search for a step's saddles with the learned potential PET-MAD (83 atoms): 811 s on 16 vCPUs (AMD EPYC).", "rev-vdW-DF2 search for a saddle and its ends in our DFT code, with the learned potential PET-MAD choosing the steps, 2 runs (83 atoms): 242 to 2,151 s each on 16 vCPUs (AMD EPYC, Intel Xeon).", "rev-vdW-DF2 relaxation of a slab in our DFT code (64 atoms): 22 s on 16 vCPUs (AMD EPYC).", "rev-vdW-DF2 single point on a slab in our DFT code, with a search for lower electronic states, 3 runs (64 to 83 atoms): 13 to 231 s each on 16 vCPUs (AMD EPYC, Intel Xeon).", "r²SCAN+rVV10 single point on a slab in our DFT code, with a search for lower electronic states, 2 runs (64 to 83 atoms): 79 to 140 s each on 16 vCPUs (AMD EPYC, Intel Xeon).", "optB88-vdW single point on a slab in our DFT code, with a search for lower electronic states, 2 runs (64 to 83 atoms): 22 to 37 s each on 16 vCPUs (AMD EPYC).", "RPBE single point on a slab in our DFT code, with a search for lower electronic states, 2 runs (64 to 83 atoms): 19 to 61 s each on 16 vCPUs (AMD EPYC).", "searches for saddles and their ends with a learned potential, and not DFT (83 atoms): 23 s on one shared H100.", "rev-vdW-DF2 force constants of an adsorbate by finite differences in our DFT code, 4 runs (83 atoms): 284 to 1,130 s each on 16 vCPUs (AMD EPYC, Intel Xeon)."]}